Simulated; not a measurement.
{"series": "Guests put into the same voids of amorphous Ru₅₀Ti₅₀, in which only the guest changes", "guest": "Si", "host": "amorphous Ru₅₀Ti₅₀", "what": "One extra Si atom, put in turn into each cell's roomiest void and the roomiest that lies 4.5 Å or more from that, and the lowest way that was found out of the place in which it comes to rest. That can be the site of a host atom, which it has pushed away. These are single hops, often uphill or with neighbours moving too, and not a path across the film.", "method": "Plane-wave PAW DFT in our DFT code, in neutral cells at the host's own lattice, with a Gaussian smearing of 0.1 eV and no vibrational terms. r²SCAN relaxed the atoms to about 0.025 eV/Å, and ran climbing-image elastic bands to 0.06, at the one k-point (¼, ¼, ¼) and without the program's default test that a top has only one unstable direction. Its energies are single points with a search for lower electronic states, on a shifted 2×2×2 mesh, with a smooth cutoff centred on 510 eV, and are extrapolated to no smearing. PBEsol and RPBE have the same structures, scaled to the host's volume in that functional, with no relaxation or search of their own, so a very low barrier can come out negative. They start from r²SCAN's state, or for a foreign guest from V to Ni afresh, with a moment on it.", "search": "The learned potential PET-MAD-S 1.6 let the guest fall, up to six times, to any lower state that it found within 2 Å or behind a barrier under 0.3 eV. It then pulled it in up to 16 directions until it rested in a well 2 Å or more away, and relaxed up to six of those paths. r²SCAN ran up to four of the lowest. From r²SCAN's start, another learned potential then made bands to up to 32 points around the guest, and r²SCAN ran up to three of the lowest. Where r²SCAN met a lower start, both searches proposed again from there, for up to six rounds in all. r²SCAN's lowest band from the last start that moves the guest 1.8 Å or more is given, with any that ends in a well preferred.", "definitions": "The solution energy is the cell's with the guest, less the host's and that of an atom of the guest's element. Where the host relaxed to a lower state once the guest was taken out, that state is the reference (host_settled_by_eV). The barrier is the path's top over its start, and the top over the element is the sum of those two. Any settling of the glass along the path counts in its top and end. An element's reference is its crystal, relaxed in each functional: diamond-type Si. A rate is (kT/h) exp(−barrier/kT), with that prefactor assumed, for a guest that is already at the start. It ignores the hop back, and so is no rate of diffusion. Neighbours lie within 0.45 Å of the sum of the two covalent radii. Charges and volumes are Bader's, and are null where the program warned of unstable basins at or beside the guest, and for Be, whose charges proved erratic. Moments are Hirshfeld's, and in a host that is otherwise no magnet a small one on the cell alone may be an artefact. atoms_near lists those within 3.6 Å of the guest, by their x, y and z from it in Å. band is at the one k-point, and gives each image's distance of the guest from its start in Å, and its energy in eV. Of the other bands, an unfinished one was usually stopped as too high, so its top is no saddle, and one to no well ends under 0.05 eV below its top. band's_warnings are the program's own codes. estimated_change_at_a_relaxed_volume_eV comes from the pressures and the bulk modulus, and isn't included in any value.", "lab_check": "This missed its check. In 16 scored cases in glasses of metals alone, the main method's mean barrier was on average 48% from the measured activation energy of diffusion (Hahn et al., 1987; Dörner and Mehrer, 1991; Sharma et al., 1994; Faupel et al., 2003; Rigoni et al., 2024), and too low in all, where our mark was 20%. So these single hops' barriers and rates shouldn't be taken for those of long-range diffusion. Changes between guests in one glass were off by a mean of 0.18 eV, or 65% of their measured size, and 8 of the 8 over 0.3 eV had the right sign. Ag's mean barrier in CuZr was 32% over a doubtful measurement that we had set aside beforehand. No solution energy was checked.", "known_errors": "Sites differ, so in nitrides and carbides a case's mean solution energy has a standard error of about 0.24 eV (34% of its typical size), and its mean barrier one of 0.23 eV (18%). In other hosts those are 0.16 eV (26%) and 0.18 eV (16%). A missed path leaves a barrier too high, and a missed site leaves a solution energy too high and usually its barrier too low. A settling of the glass that no run exposed counts as binding, and leaves a solution energy too low. The later rounds of the search lowered the first round's top by over 0.1 eV in 161 of 791 voids. In 5% of hops the motion across the top is chiefly the host's, so the barrier of the guest's own step may differ. In 15 cases, a search twice as hard from another seed moved 90 solution energies by a mean of 0.24 eV (31% of their mean size): 22 down and 14 up by over 0.1 eV, and at worst by 2.0. It moved 88 barriers by a mean of 0.29 eV (22% of their mean size): 22 down and 24 up by over 0.1 eV, and at worst by 2.5. It moved those 15 cases' mean barriers by a mean of 0.16 eV (12% of their mean size). Going from the one k-point to the mesh moved 1309 barriers of voids and vacancies by a mean of 0.05 eV (5% of their mean size), and a 3×3×3 mesh then moved 16 voids' barriers by a mean of 0.02 eV (1% of their mean size). VASP's r²SCAN, on the same structures, differed from 23 barriers by a mean of 0.005 eV (0.5% of their mean size). The test of a top's order left 13 voids' barriers unchanged, 12 of them in metallic glasses. Three more, in trial cells of nitrides, gave no comparison, as the repeat found a lower start. No larger cell was tried.", "the_host": {"cells": "3 periodic cells with no surface, chosen from four or five for a low energy and no strong Bragg peak, though so small a cell can be partly ordered or demixed. Learned potentials quenched them from the melt (NEP89, under 1 GPa, at about 100 K/ps; PET-MAD-S 1.6 at about 100 and 2000 K/ps). The learned PET-MAD-S 1.6 annealed each briefly and kept whichever of 510 or more local disturbances, swaps of unlike atoms among them, lowered it, and r²SCAN relaxed it to about zero stress. Such a glass can still settle further, and a deposited film can be more porous, less pure or crystalline.", "atoms_in_a_cell": {"Ru": 50, "Ti": 50}, "in_r²SCAN_without_spin": {"density_g_cm3": 8.17, "one_cell's_rough_bulk_modulus_GPa": 200, "states_at_the_Fermi_level_per_eV_and_atom": 0.7, "mean_Bader_charges_e": {"Ru": -1.29, "Ti": 1.29}}}, "over_the_voids": {"solution_energy_eV": {"count": 5, "mean": {"r²SCAN": -1.07, "PBEsol": -1.3, "RPBE": -1.06}, "r²SCAN's_range": [-2.18, 0.12], "r²SCAN's_standard_error": 0.38, "methods'_agreement_beyond_0.05_eV": {"on_each_member's_sign": {"agree": 4, "disagree": 0, "too_close_to_tell": 1}, "on_each_pair's_order": {"agree": 10, "disagree": 0}}}, "barrier_eV": {"count": 5, "mean": {"r²SCAN": 0.98, "PBEsol": 1.01, "RPBE": 0.9}, "r²SCAN's_range": [0.61, 1.5], "r²SCAN's_standard_error": 0.16, "methods'_agreement_beyond_0.05_eV": {"on_each_member's_sign": {"agree": 5, "disagree": 0}, "on_each_pair's_order": {"agree": 9, "disagree": 0, "too_close_to_tell": 1}}}, "top_over_the_element_eV": {"count": 5, "mean": {"r²SCAN": -0.09, "PBEsol": -0.29, "RPBE": -0.16}, "r²SCAN's_range": [-0.69, 0.73], "r²SCAN's_standard_error": 0.25, "methods'_agreement_beyond_0.05_eV": {"on_each_member's_sign": {"agree": 4, "disagree": 1}, "on_each_pair's_order": {"agree": 9, "disagree": 0, "too_close_to_tell": 1}}}}, "voids": [{"cell": 1, "solution_energy_eV": {"r²SCAN": -1.06, "PBEsol": -1.37, "RPBE": -1.11}, "barrier_eV": {"r²SCAN": 1.19, "PBEsol": 1.17, "RPBE": 1.03}, "top_over_the_element_eV": {"r²SCAN": 0.13, "PBEsol": -0.2, "RPBE": -0.08}, "end_over_start_eV": {"r²SCAN": 0.45, "PBEsol": 0.76, "RPBE": 0.54}, "log10_of_the_hop's_rate_per_s": {"100 °C": {"r²SCAN": -3.2, "PBEsol": -2.9, "RPBE": -1.0, "spread": 2.2}, "400 °C": {"r²SCAN": 4.2, "PBEsol": 4.4, "RPBE": 5.4, "spread": 1.2}}, "in_r²SCAN": {"start's_distance_from_the_void_Å": 0.2, "at_the_start": {"neighbours": {"Ru": {"count": 6, "shortest_Å": 2.39, "mean_Å": 2.59}, "Ti": {"count": 5, "shortest_Å": 2.55, "mean_Å": 2.68}}, "charge_e": -0.13, "volume_Å³": 13.1, "moment_μB": 0.0, "cell's_moment_μB": 0.4, "atoms_near": "Ru 2.30 -0.64 -0.18; Ru -1.24 0.96 1.87; Ru -1.82 -0.74 -1.51; Ru 0.10 -2.41 -0.62; Ti 1.30 0.73 2.07; Ti -1.26 1.91 -1.16; Ti 0.85 -0.54 -2.42; Ti -1.89 -1.41 1.20; Ru 1.27 1.82 -1.80; Ru 0.66 2.73 0.64; Ti 0.98 -2.16 1.86; Ti -3.42 0.82 0.16"}, "host_atoms_displaced_over_1_Å_at_the_start": {"Ru": 1}, "estimated_change_at_a_relaxed_volume_eV": {"solution_energy": -0.04, "barrier": -0.04}, "at_the_top": {"neighbours": {"Ru": {"count": 4, "shortest_Å": 2.32, "mean_Å": 2.49}, "Ti": {"count": 5, "shortest_Å": 2.44, "mean_Å": 2.7}}, "charge_e": -0.17, "volume_Å³": 14.4, "moment_μB": 0.0, "atoms_near": "Ru 1.25 -1.68 -1.00; Ru -1.66 0.77 -1.42; Ti -1.64 0.49 1.74; Ru 2.32 0.83 0.07; Ti 1.27 -0.83 2.07; Ti 1.21 0.80 -2.17; Ti -0.46 2.77 -0.42; Ru -0.57 -2.67 0.90; Ti 1.13 1.94 2.05; Ti -0.79 -1.10 -2.90; Ru -2.49 -2.11 -1.08"}, "moving_most_across_the_top": "the guest", "at_the_end": {"neighbours": {"Ru": {"count": 6, "shortest_Å": 2.26, "mean_Å": 2.47}, "Ti": {"count": 4, "shortest_Å": 2.6, "mean_Å": 2.71}}, "charge_e": 0.15, "volume_Å³": 12.0, "moment_μB": 0.0}, "jump_Å": 3.28, "neighbours_left_behind": 8, "other_atoms_that_moved_over_1_Å": ["Ru 1.2"], "band": [[0.0, 0.0], [0.7, 1.15], [1.6], [2.8, 1.2], [3.1, 1.21], [3.2, 0.58], [3.1, 1.29], [3.0, 0.84], [3.1, 1.08], [3.2, 0.87], [3.3, 0.55]], "other_bands'_tops_eV": ["1.31", "2.28", "1.84 (unfinished)", "1.86 (unfinished)", "1.94 (unfinished)", "2.38 (unfinished)"], "moved_with_spin": false, "rise_in_the_cell's_pressure_from_start_to_top_GPa": 0.5}}, {"cell": 1, "took_the_site_of_a_host_atom": "Ti", "solution_energy_eV": {"r²SCAN": 0.12, "PBEsol": -0.02, "RPBE": 0.04}, "barrier_eV": {"r²SCAN": 0.61, "PBEsol": 0.67, "RPBE": 0.57}, "top_over_the_element_eV": {"r²SCAN": 0.73, "PBEsol": 0.64, "RPBE": 0.61}, "end_over_start_eV": {"r²SCAN": 0.22, "PBEsol": 0.21, "RPBE": 0.21}, "log10_of_the_hop's_rate_per_s": {"100 °C": {"r²SCAN": 4.6, "PBEsol": 3.9, "RPBE": 5.2, "spread": 1.3}, "400 °C": {"r²SCAN": 8.5, "PBEsol": 8.2, "RPBE": 8.9, "spread": 0.7}}, "in_r²SCAN": {"start's_distance_from_the_void_Å": 1.3, "at_the_start": {"neighbours": {"Ru": {"count": 4, "shortest_Å": 2.28, "mean_Å": 2.52}, "Ti": {"count": 6, "shortest_Å": 2.5, "mean_Å": 2.74}}, "charge_e": -0.32, "volume_Å³": 15.3, "moment_μB": 0.0, "atoms_near": "Ru 0.71 2.09 -0.58; Ru -1.19 -1.46 -1.55; Ti 0.60 -2.40 0.30; Ru 2.14 0.53 1.19; Ti -0.73 1.78 1.74; Ti -2.42 -0.54 0.77; Ti 0.10 0.34 -2.83; Ru 0.03 -0.70 2.78; Ti -2.23 1.33 -1.39; Ti 2.71 0.21 -1.20"}, "host_atoms_displaced_over_1_Å_at_the_start": {"Ru": 1, "Ti": 1}, "rise_in_the_cell's_pressure_on_insertion_GPa": 2.16, "estimated_change_at_a_relaxed_volume_eV": {"solution_energy": -0.11, "barrier": -0.02}, "at_the_top": {"neighbours": {"Ru": {"count": 4, "shortest_Å": 2.23, "mean_Å": 2.64}, "Ti": {"count": 5, "shortest_Å": 2.47, "mean_Å": 2.53}}, "charge_e": -0.51, "volume_Å³": 15.2, "moment_μB": 0.0, "atoms_near": "Ru 1.53 1.62 0.06; Ru -0.73 -2.07 -1.03; Ti -2.11 0.59 -1.15; Ti 0.60 -0.34 -2.43; Ti -1.83 -1.13 1.34; Ti 1.10 -2.06 0.99; Ti 0.05 0.86 2.40; Ru -0.88 2.75 0.24; Ru 0.01 2.02 -2.23; Ti 3.20 -0.32 -0.61; Ru 2.78 -0.06 1.87; Ru -2.49 1.18 2.02"}, "moving_most_across_the_top": "the guest", "at_the_end": {"neighbours": {"Ru": {"count": 6, "shortest_Å": 2.26, "mean_Å": 2.53}, "Ti": {"count": 4, "shortest_Å": 2.44, "mean_Å": 2.75}}, "charge_e": 0.07, "volume_Å³": 13.1, "moment_μB": 0.0}, "jump_Å": 2.97, "neighbours_left_behind": 6, "other_atoms_that_moved_over_1_Å": ["Ti 1.7", "Ti 1.6", "Ru 1.3"], "band": [[0.0, 0.0], [0.3, 0.03], [0.6, 0.26], [1.0, 0.58], [1.3, 0.44], [1.4, 0.21], [1.4, 0.26], [1.6, 0.36], [1.9, 0.25], [2.5, 0.22], [3.0, 0.12]], "other_bands'_tops_eV": ["0.58", "0.96 (unfinished)", "0.97 (unfinished)", "1.01 (unfinished)", "1.04 (unfinished)"], "moved_with_spin": false, "rise_in_the_cell's_pressure_from_start_to_top_GPa": 0.18}}, {"cell": 2, "solution_energy_eV": {"r²SCAN": -2.18, "PBEsol": -2.53, "RPBE": -2.15}, "barrier_eV": {"r²SCAN": 1.5, "PBEsol": 1.65, "RPBE": 1.47}, "top_over_the_element_eV": {"r²SCAN": -0.69, "PBEsol": -0.88, "RPBE": -0.69}, "end_over_start_eV": {"r²SCAN": -1.37, "PBEsol": -1.05, "RPBE": -1.07}, "log10_of_the_hop's_rate_per_s": {"100 °C": {"r²SCAN": -7.3, "PBEsol": -9.4, "RPBE": -6.9, "spread": 2.5}, "400 °C": {"r²SCAN": 1.9, "PBEsol": 0.8, "RPBE": 2.2, "spread": 1.4}}, "in_r²SCAN": {"start's_distance_from_the_void_Å": 1.3, "at_the_start": {"neighbours": {"Ru": {"count": 6, "shortest_Å": 2.37, "mean_Å": 2.6}, "Ti": {"count": 4, "shortest_Å": 2.59, "mean_Å": 2.78}}, "charge_e": -0.35, "volume_Å³": 16.0, "moment_μB": 0.0, "atoms_near": "Ru -1.70 1.37 0.93; Ru 1.62 -0.09 -1.89; Ru -0.28 1.95 -1.55; Ti 0.56 -2.40 -0.80; Ru 2.33 1.17 0.15; Ti -1.04 -0.78 2.31; Ru -0.92 -0.90 -2.39; Ru 0.95 1.04 2.52; Ti -2.55 -1.44 0.03; Ti 0.47 2.82 0.81; Ti 1.64 -1.80 2.14; Ti -2.65 1.01 -1.85"}, "host_atoms_displaced_over_1_Å_at_the_start": {"Ru": 1}, "rise_in_the_cell's_pressure_on_insertion_GPa": 1.14, "estimated_change_at_a_relaxed_volume_eV": {"solution_energy": -0.03, "barrier": -0.04}, "at_the_top": {"neighbours": {"Ru": {"count": 4, "shortest_Å": 2.3, "mean_Å": 2.37}, "Ti": {"count": 4, "shortest_Å": 2.6, "mean_Å": 2.74}}, "charge_e": 0.12, "volume_Å³": 13.5, "moment_μB": 0.0, "atoms_near": "Ru -0.81 -0.23 -2.14; Ru -1.00 0.77 1.94; Ru 1.96 -0.15 1.40; Ru 1.28 1.30 -1.61; Ti -0.21 -2.14 1.47; Ti -1.32 2.25 -0.31; Ti 2.18 -1.36 -0.80; Ti 1.29 2.66 0.74; Ru -3.09 0.28 -0.47; Ti -1.63 -2.45 -1.36; Ti -2.91 -1.11 1.55"}, "moving_most_across_the_top": "the guest", "at_the_end": {"neighbours": {"Ru": {"count": 5, "shortest_Å": 2.38, "mean_Å": 2.45}, "Ti": {"count": 5, "shortest_Å": 2.59, "mean_Å": 2.67}}, "charge_e": -0.22, "volume_Å³": 13.4, "moment_μB": 0.0}, "jump_Å": 2.93, "neighbours_left_behind": 6, "other_atoms_that_moved_over_1_Å": ["Ru 2.2", "Ru 2.0", "Ti 1.7", "Ti 1.4", "Ti 1.4", "Ru 1.1", "Ti 1.1", "Ti 1.1", "Ru 1.0", "Ru 1.0", "Ti 1.0", "Ti 1.0", "Ru 1.0"], "band": [[0.0, 0.0], [0.9, 0.59], [1.5, 0.24], [1.5, 0.12], [1.6, 0.67], [2.2, 1.5], [2.7, 1.4], [3.0, 0.93], [2.9, -0.38], [2.9, -0.8], [2.9, -1.18]], "other_bands'_tops_eV": ["2.09 (unfinished)", "2.28 (unfinished)", "2.50 (unfinished)", "2.52 (unfinished)", "2.81 (unfinished)"], "moved_with_spin": false, "rise_in_the_cell's_pressure_from_start_to_top_GPa": 0.53}}, {"cell": 2, "no_barrier": "The cell has partly ordered once this guest is taken out, so this place gives no value."}, {"cell": 3, "solution_energy_eV": {"r²SCAN": -1.45, "PBEsol": -1.58, "RPBE": -1.35}, "barrier_eV": {"r²SCAN": 0.92, "PBEsol": 0.89, "RPBE": 0.83}, "top_over_the_element_eV": {"r²SCAN": -0.53, "PBEsol": -0.69, "RPBE": -0.52}, "end_over_start_eV": {"r²SCAN": 0.76, "PBEsol": 0.74, "RPBE": 0.63}, "log10_of_the_hop's_rate_per_s": {"100 °C": {"r²SCAN": 0.5, "PBEsol": 0.9, "RPBE": 1.7, "spread": 1.2}, "400 °C": {"r²SCAN": 6.3, "PBEsol": 6.5, "RPBE": 7.0, "spread": 0.7}}, "host_settled_by_eV": {"r²SCAN": 0.29}, "in_r²SCAN": {"start's_distance_from_the_void_Å": 0.4, "at_the_start": {"neighbours": {"Ru": {"count": 5, "shortest_Å": 2.38, "mean_Å": 2.55}, "Ti": {"count": 5, "shortest_Å": 2.48, "mean_Å": 2.54}}, "charge_e": -0.54, "volume_Å³": 14.1, "moment_μB": 0.0, "atoms_near": "Ru -1.04 -2.10 -0.43; Ti -0.81 2.29 0.48; Ru 2.02 -1.41 -0.44; Ti 0.56 -0.39 -2.43; Ru -1.83 0.59 -1.63; Ti 2.19 1.25 0.14; Ti 0.33 -1.63 1.98; Ti -2.31 -0.46 1.11; Ru 0.41 0.95 2.41; Ru 0.67 1.98 -1.76"}, "host_atoms_displaced_over_1_Å_at_the_start": {"Ti": 1}, "rise_in_the_cell's_pressure_on_insertion_GPa": 1.35, "estimated_change_at_a_relaxed_volume_eV": {"solution_energy": -0.03, "barrier": -0.02}, "at_the_top": {"neighbours": {"Ru": {"count": 2, "shortest_Å": 2.35, "mean_Å": 2.37}, "Ti": {"count": 7, "shortest_Å": 2.5, "mean_Å": 2.77}}, "charge_e": -0.8, "volume_Å³": 18.2, "moment_μB": 0.0, "atoms_near": "Ru 0.70 -1.91 1.17; Ru -1.10 1.86 -1.02; Ti -1.12 0.28 2.21; Ti 1.99 1.08 -1.19; Ti -1.26 -1.15 -1.97; Ti 1.82 -1.89 -1.13; Ti -2.85 0.38 0.09; Ti 0.43 2.62 1.27; Ti -1.82 -2.35 0.74; Ru 0.30 0.71 -3.16; Ti 1.84 -0.31 2.79; Ru 3.32 -0.34 0.47"}, "moving_most_across_the_top": "the guest", "at_the_end": {"neighbours": {"Ru": {"count": 3, "shortest_Å": 2.36, "mean_Å": 2.45}, "Ti": {"count": 6, "shortest_Å": 2.46, "mean_Å": 2.62}}, "charge_e": -0.81, "volume_Å³": 17.0, "moment_μB": 0.0}, "jump_Å": 2.34, "neighbours_left_behind": 6, "other_atoms_that_moved_over_1_Å": ["Ru 1.1"], "band": [[0.0, 0.0], [0.1, 0.27], [0.4, 0.49], [0.8, 0.45], [1.0, 0.59], [1.4, 0.81], [1.9, 0.94], [2.2, 0.86], [2.3, 0.85], [2.3, 0.88]], "band's_warnings": ["neb_end_point"], "other_bands'_tops_eV": ["1.21", "1.28 (unfinished)", "1.97 (unfinished)", "2.30 (unfinished)"], "moved_with_spin": false, "rise_in_the_cell's_pressure_from_start_to_top_GPa": 0.25}}, {"cell": 3, "took_the_site_of_a_host_atom": "Ti", "doubts": ["Some of these results are doubtful; see the notes after them."], "solution_energy_eV": {"r²SCAN": -0.76, "PBEsol": -1.01, "RPBE": -0.74}, "barrier_eV": {"r²SCAN": 0.67, "PBEsol": 0.67, "RPBE": 0.61}, "top_over_the_element_eV": {"r²SCAN": -0.09, "PBEsol": -0.34, "RPBE": -0.12}, "end_over_start_eV": {"r²SCAN": 0.71, "PBEsol": 0.67, "RPBE": 0.61}, "log10_of_the_hop's_rate_per_s": {"100 °C": {"r²SCAN": 3.8, "PBEsol": 3.8, "RPBE": 4.6, "spread": 0.8}, "400 °C": {"r²SCAN": 8.1, "PBEsol": 8.1, "RPBE": 8.5, "spread": 0.4}}, "host_settled_by_eV": {"r²SCAN": 0.29}, "in_r²SCAN": {"start's_distance_from_the_void_Å": 1.3, "at_the_start": {"neighbours": {"Ru": {"count": 5, "shortest_Å": 2.5, "mean_Å": 2.58}, "Ti": {"count": 6, "shortest_Å": 2.57, "mean_Å": 2.74}}, "charge_e": -0.38, "volume_Å³": 15.0, "moment_μB": 0.0, "atoms_near": "Ru -0.14 2.49 0.08; Ru -2.32 0.73 0.71; Ru 0.85 -2.36 -0.49; Ti 2.24 -0.25 -1.24; Ru 0.42 1.23 -2.30; Ti -0.07 1.21 2.39; Ti -2.14 -1.62 -0.10; Ru 2.30 -0.45 1.32; Ti -1.87 1.11 -1.64; Ti 0.31 -2.02 1.97; Ti -0.19 -1.36 -2.61; Ru -1.73 -1.25 2.65; Ru 2.44 2.38 -0.97"}, "host_atoms_displaced_over_1_Å_at_the_start": {"Ru": 1, "Ti": 1}, "rise_in_the_cell's_pressure_on_insertion_GPa": 1.29, "estimated_change_at_a_relaxed_volume_eV": {"solution_energy": -0.03, "barrier": -0.01}, "at_the_top": {"neighbours": {"Ru": {"count": 4, "shortest_Å": 2.45, "mean_Å": 2.52}, "Ti": {"count": 6, "shortest_Å": 2.54, "mean_Å": 2.73}}, "charge_e": -0.5, "volume_Å³": 15.8, "moment_μB": 0.0, "atoms_near": "Ru -1.71 1.66 0.56; Ru -0.41 -2.43 0.29; Ru 2.06 -1.35 -0.56; Ti -2.35 -0.93 0.25; Ti 2.18 1.23 -0.62; Ti 1.33 -0.98 2.05; Ru -0.90 -0.23 2.47; Ti -0.79 2.15 -1.56; Ti 0.53 -0.75 -2.62; Ti 0.74 2.11 2.14; Ru -2.00 -0.62 -2.44"}, "moving_most_across_the_top": "Ti, 2.5 Å from the guest", "at_the_end": {"neighbours": {"Ru": {"count": 5, "shortest_Å": 2.34, "mean_Å": 2.51}, "Ti": {"count": 5, "shortest_Å": 2.83, "mean_Å": 2.9}}, "charge_e": 0.38, "volume_Å³": 13.5, "moment_μB": 0.0}, "jump_Å": 2.76, "neighbours_left_behind": 7, "other_atoms_that_moved_over_1_Å": ["Ti 2.6", "Ti 1.8", "Ru 1.1"], "band": [[0.0, 0.0], [0.4, 0.28], [0.6, 0.44], [0.8, 0.65], [1.1, 0.6], [1.3], [1.7, 0.56], [1.9, 0.43], [2.2, 0.7], [2.6, 0.74], [2.8, 0.71]], "band's_warnings": ["neb_end_point"], "other_bands'_tops_eV": ["0.78", "1.04 (unfinished)", "1.05 (unfinished)", "1.05 (unfinished)", "1.48 (unfinished)"], "moved_with_spin": false, "rise_in_the_cell's_pressure_from_start_to_top_GPa": 0.23}, "notes_on_the_results": {"doubts": ["The end lies under 0.05 eV below the top, on the band or in the single points, so the guest may fall straight back."]}}], "run_times": ["a search for paths on the learned potential PET-MAD-S 1.6 (101 atoms): 4,436 s on 16 vCPUs (AMD EPYC).", "r²SCAN relaxations and elastic bands in our DFT code, for a guest in a void, 18 runs (101 atoms): 57 to 138 s each on one H100.", "searches for saddles and their ends with a learned potential, and not DFT, 10 runs (101 atoms): 45 to 232 s each on one shared H100.", "a search for paths on the learned potential PET-MAD-S 1.6, 2 runs (101 atoms): 1,457 to 1,633 s each on 4 vCPUs (AMD EPYC, Intel Xeon).", "searches for lower electronic states, and single points in r²SCAN, PBEsol and RPBE, in our DFT code, 10 runs (100 to 101 atoms): 37 to 145 s each on one H100.", "r²SCAN relaxation of an element's crystal in our DFT code (2 atoms): 6 s on 8 vCPUs (AMD EPYC).", "PBEsol relaxation of an element's crystal in our DFT code (2 atoms): 5 s on 8 vCPUs (AMD EPYC).", "RPBE relaxation of an element's crystal in our DFT code (2 atoms): 6 s on 8 vCPUs (AMD EPYC).", "searches for lower electronic states, and single points in r²SCAN, PBEsol and RPBE, in our DFT code, 2 runs (100 atoms): 41 to 43 s each on one H200."]}